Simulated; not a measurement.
{"formula": "C18H24CuN12O10V2", "space_group": "P-1", "property": "magnetic ground state among collinear orders", "method": {"name": "r²SCAN+rVV10", "program": "dft", "known_error": "On insulators without a U in our tests, it told rightly whether a magnet has a net moment or is an antiferromagnet in 124 of 135, missed measured ordered moments by 0.4 μB on average, and gave an order to 9 of 22 that really have none. Its competing phases and elements may have used any of our builds. Put on one zero, their energies agreed within 0.13 meV per atom in nine of ten, but about one magnetic run in fifty ended in another state."}, "notes": ["The moments are spins alone, and a site's is that within a sphere whose radius is about 0.4 of its atom's shortest bond.", "A label such as N1 counts that element's sites, in the structure's order.", "Without a U, the gap in r²SCAN+rVV10 of a compound with moments on an open d shell can be several times too narrow."], "caution": "Some of these results are doubtful; see the notes after them.", "values": {"magnetic_order": "ferromagnetic", "kind_of_order_is_decided_in_this_method": false, "net_moment_μB_per_formula_unit": 1.0, "magnetisation_T": 0.018, "site_moments_μB": {"Cu": 0.67, "N1": 0.05, "N3": 0.05}}, "structure": {"cell": {"a": 8.289, "b": 8.825, "c": 9.871, "alpha": 86.71, "beta": 66.51, "gamma": 88.26}, "sites": [["Cu", "1a", 0, 0, 0], ["V", "2i", 0.1773, 0.2169, 0.6071], ["C", "2i", 0.0305, 0.1728, 0.2396], ["C", "2i", 0.0885, 0.3172, 0.0411], ["C", "2i", 0.0977, 0.4064, 0.1467], ["C", "2i", 0.316, 0.8497, 0.042], ["C", "2i", 0.374, 0.4621, 0.6953], ["C", "2i", 0.3739, 0.9296, 0.8158], ["C", "2i", 0.4568, 0.732, 0.3952], ["C", "2i", 0.4685, 0.5123, 0.2971], ["C", "2i", 0.4903, 0.8197, 0.9623], ["O", "2i", 0.0094, 0.6891, 0.4341], ["O", "2i", 0.0819, 0.1485, 0.7746], ["O", "2i", 0.1116, 0.4148, 0.5829], ["O", "2i", 0.1944, 0.0703, 0.4728], ["O", "2i", 0.353, 0.0846, 0.4989], ["N", "2i", 0.0467, 0.1719, 0.1007], ["N", "2i", 0.0614, 0.3127, 0.2707], ["N", "2i", 0.2456, 0.9188, 0.9492], ["N", "2i", 0.3644, 0.6358, 0.3542], ["N", "2i", 0.3827, 0.324, 0.6342], ["N", "2i", 0.476, 0.1292, 0.1803], ["H", "2i", 0.0056, 0.9218, 0.6802], ["H", "2i", 0.0415, 0.3398, 0.3766], ["H", "2i", 0.1089, 0.3455, 0.9281], ["H", "2i", 0.1247, 0.5253, 0.1448], ["H", "2i", 0.2367, 0.828, 0.158], ["H", "2i", 0.2332, 0.6484, 0.3731], ["H", "2i", 0.2569, 0.5318, 0.7284], ["H", "2i", 0.3629, 0.9754, 0.7161], ["H", "2i", 0.3578, 0.1252, 0.2688], ["H", "2i", 0.4061, 0.8383, 0.4457], ["H", "2i", 0.4091, 0.2305, 0.0057], ["H", "2i", 0.4229, 0.4185, 0.2572]], "relaxed_in": "r²SCAN+rVV10", "starting_structure": "a measured one from the Crystallography Open Database"}, "ground_state": {"method": "r²SCAN+rVV10", "program": "dft", "energy_above_hull_meV_per_atom": 336}, "notes_on_the_results": {"notes": ["The magnetic order is undecided, since the lowest states are too close to rank with confidence. One of them has opposed spins and no net moment, and the values are for another. The spins lie 8.3 Å or more apart and hardly couple, so they would be paramagnetic at all but the lowest temperatures.", "This is the lowest state found from nine collinear starts. With the full k-points, and relaxed only where that promised a gain, the best other state, in which the share of Cu–Cu pairs that are opposed is none at 8.29 Å, all at 8.82 Å and none at 9.87 Å, lies within 0.1 meV per Cu of it."]}}